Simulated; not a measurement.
{"series": "Core levels after adsorption of InMe3 on β-Si₃N₄(0001)", "what_changes": "how the surface is ended", "about": "These values are gathered from the members' own records, and the series may have further members that aren't given here. A pair of members is compared in the methods that have both. The methods disagree on it if two put it in opposite orders, each by more than any stated margin, and it's otherwise too close to tell if one is within that margin. Signs are counted likewise. A percentage is null where the mean size is within the margin. Agreement between methods doesn't show that they're right.", "quantities": [{"quantity": "In 3d5/2 binding energy from the clean face's vacuum level, in eV", "methods_and_checks": ["Plane-wave PAW DFT in VASP 6.6.1, as the difference of total energies with and without a core hole, corrected on a surface for the hole's periodic images. Each functional takes the same structure, which r²SCAN+rVV10 in our DFT code relaxed, mostly from a learned potential's proposal. Each element's binding energies are tied to one measured line, so the functionals' agreement on their size shows little, and it's their changes between members that test them. The runs have a frozen core, and on our test molecules r²SCAN's 2p shifts of Al, Si, P and S were on average 6 to 7% larger than all-electron PySCF's, by up to 0.6 eV, and some metals' were off by as large a share or more. A small shift whose initial- and final-state parts nearly cancel can be off by a larger one. A member with unlike atoms of an element gives the sort that its note names. Unless the quantity names an element, that atom can be of another element from one member to the next, as the one that binds comes first. Outside metals each face has its own zero, its vacuum level, so a change of binding energy between faces includes that of their potentials, and spectra wouldn't show it as it stands. Members can differ in their site and coverage, and their own records have the known errors."], "members": [{"member": "bare β-Si₃N₄(0001)", "note": "3d5/2 of In in InMe3, bonded to 2 C, and to N of the surface; its own record has a doubt; its sort is unchecked against measurements", "r²SCAN": 450.91, "HSE06": 450.92, "PBEsol": 450.83}, {"member": "β-Si₃N₄(0001) with 6.0 NH₂ and 6.0 NH per nm²", "note": "3d5/2 of In in InMe3, bonded to 3 C, and to N of the surface; its sort is unchecked against measurements", "r²SCAN": 447.66, "HSE06": 447.65, "PBEsol": 447.64}, {"member": "β-Si₃N₄(0001) with 6.0 OH and 6.0 NH per nm²", "note": "3d5/2 of In in InMe3, bonded to 3 C, and to O of the surface; its sort is unchecked against measurements", "r²SCAN": 449.51, "HSE06": 449.51, "PBEsol": 449.48}], "agreement": {"margin": 0.1, "all methods": {"on_each_member's_sign": {"agree": 3, "disagree": 0}, "on_each_pair's_order": {"agree": 3, "disagree": 0}}, "HSE06 against r²SCAN": {"on_each_member's_sign": {"agree": 3, "disagree": 0}, "on_each_pair's_order": {"agree": 3, "disagree": 0}, "mean_difference": 0.0, "mean_absolute_difference_as_percent_of_the_mean_size": 0.0, "mean_absolute_difference_in_changes_between_members_as_percent_of_their_mean_size": 0.6}, "PBEsol against r²SCAN": {"on_each_member's_sign": {"agree": 3, "disagree": 0}, "on_each_pair's_order": {"agree": 3, "disagree": 0}, "mean_difference": -0.0433, "mean_absolute_difference_as_percent_of_the_mean_size": 0.0, "mean_absolute_difference_in_changes_between_members_as_percent_of_their_mean_size": 1.8}}}, {"quantity": "shift from free InMe3's In bonded to 3 C, in eV", "methods_and_checks": ["Plane-wave PAW DFT in VASP 6.6.1, as the difference of total energies with and without a core hole, corrected on a surface for the hole's periodic images. Each functional takes the same structure, which r²SCAN+rVV10 in our DFT code relaxed, mostly from a learned potential's proposal. Each element's binding energies are tied to one measured line, so the functionals' agreement on their size shows little, and it's their changes between members that test them. The runs have a frozen core, and on our test molecules r²SCAN's 2p shifts of Al, Si, P and S were on average 6 to 7% larger than all-electron PySCF's, by up to 0.6 eV, and some metals' were off by as large a share or more. A small shift whose initial- and final-state parts nearly cancel can be off by a larger one. A member with unlike atoms of an element gives the sort that its note names. Unless the quantity names an element, that atom can be of another element from one member to the next, as the one that binds comes first. Outside metals each face has its own zero, its vacuum level, so a change of binding energy between faces includes that of their potentials, and spectra wouldn't show it as it stands. Members can differ in their site and coverage, and their own records have the known errors."], "members": [{"member": "bare β-Si₃N₄(0001)", "note": "3d5/2 of In in InMe3, bonded to 2 C, and to N of the surface; counted from free InMe3's In bonded to 3 C; its own record has a doubt; its sort is unchecked against measurements", "r²SCAN": 0.41, "HSE06": 0.43, "PBEsol": 0.32}, {"member": "β-Si₃N₄(0001) with 6.0 NH₂ and 6.0 NH per nm²", "note": "3d5/2 of In in InMe3, bonded to 3 C, and to N of the surface; counted from free InMe3's In bonded to 3 C; its sort is unchecked against measurements", "r²SCAN": -2.84, "HSE06": -2.85, "PBEsol": -2.86}, {"member": "β-Si₃N₄(0001) with 6.0 OH and 6.0 NH per nm²", "note": "3d5/2 of In in InMe3, bonded to 3 C, and to O of the surface; counted from free InMe3's In bonded to 3 C; its sort is unchecked against measurements", "r²SCAN": -0.99, "HSE06": -0.99, "PBEsol": -1.02}], "agreement": {"margin": 0.1, "all methods": {"on_each_member's_sign": {"agree": 3, "disagree": 0}, "on_each_pair's_order": {"agree": 3, "disagree": 0}}, "HSE06 against r²SCAN": {"on_each_member's_sign": {"agree": 3, "disagree": 0}, "on_each_pair's_order": {"agree": 3, "disagree": 0}, "mean_difference": 0.00333, "mean_absolute_difference_as_percent_of_the_mean_size": 0.7, "mean_absolute_difference_in_changes_between_members_as_percent_of_their_mean_size": 0.9}, "PBEsol against r²SCAN": {"on_each_member's_sign": {"agree": 3, "disagree": 0}, "on_each_pair's_order": {"agree": 3, "disagree": 0}, "mean_difference": -0.0467, "mean_absolute_difference_as_percent_of_the_mean_size": 3.3, "mean_absolute_difference_in_changes_between_members_as_percent_of_their_mean_size": 2.2}}}, {"quantity": "C 1s binding energy from the clean face's vacuum level, in eV", "methods_and_checks": ["Plane-wave PAW DFT in VASP 6.6.1, as the difference of total energies with and without a core hole, corrected on a surface for the hole's periodic images. Each functional takes the same structure, which r²SCAN+rVV10 in our DFT code relaxed, mostly from a learned potential's proposal. Each element's binding energies are tied to one measured line, so the functionals' agreement on their size shows little, and it's their changes between members that test them. The runs have a frozen core, and on our test molecules r²SCAN's 2p shifts of Al, Si, P and S were on average 6 to 7% larger than all-electron PySCF's, by up to 0.6 eV, and some metals' were off by as large a share or more. A small shift whose initial- and final-state parts nearly cancel can be off by a larger one. A member with unlike atoms of an element gives the sort that its note names. Unless the quantity names an element, that atom can be of another element from one member to the next, as the one that binds comes first. Outside metals each face has its own zero, its vacuum level, so a change of binding energy between faces includes that of their potentials, and spectra wouldn't show it as it stands. Members can differ in their site and coverage, and their own records have the known errors."], "members": [{"member": "bare β-Si₃N₄(0001)", "note": "1s of C in InMe3, bonded to 3 H, and to Si of the surface; its own record has a doubt; its sort is unchecked against measurements", "r²SCAN": 289.71, "HSE06": 289.71, "PBEsol": 289.75}, {"member": "β-Si₃N₄(0001) with 6.0 NH₂ and 6.0 NH per nm²", "note": "1s of C in InMe3, bonded to 3 H and In; its sort is unchecked against measurements", "r²SCAN": 287.17, "HSE06": 287.2, "PBEsol": 287.27}, {"member": "β-Si₃N₄(0001) with 6.0 OH and 6.0 NH per nm²", "note": "1s of C in InMe3, bonded to 3 H and In; its sort is unchecked against measurements", "r²SCAN": 288.75, "HSE06": 288.79, "PBEsol": 288.84}], "agreement": {"margin": 0.1, "all methods": {"on_each_member's_sign": {"agree": 3, "disagree": 0}, "on_each_pair's_order": {"agree": 3, "disagree": 0}}, "HSE06 against r²SCAN": {"on_each_member's_sign": {"agree": 3, "disagree": 0}, "on_each_pair's_order": {"agree": 3, "disagree": 0}, "mean_difference": 0.0233, "mean_absolute_difference_as_percent_of_the_mean_size": 0.0, "mean_absolute_difference_in_changes_between_members_as_percent_of_their_mean_size": 1.6}, "PBEsol against r²SCAN": {"on_each_member's_sign": {"agree": 3, "disagree": 0}, "on_each_pair's_order": {"agree": 3, "disagree": 0}, "mean_difference": 0.0767, "mean_absolute_difference_as_percent_of_the_mean_size": 0.0, "mean_absolute_difference_in_changes_between_members_as_percent_of_their_mean_size": 2.4}}}, {"quantity": "shift from free InMe3's C bonded to 3 H and In, in eV", "methods_and_checks": ["Plane-wave PAW DFT in VASP 6.6.1, as the difference of total energies with and without a core hole, corrected on a surface for the hole's periodic images. Each functional takes the same structure, which r²SCAN+rVV10 in our DFT code relaxed, mostly from a learned potential's proposal. Each element's binding energies are tied to one measured line, so the functionals' agreement on their size shows little, and it's their changes between members that test them. The runs have a frozen core, and on our test molecules r²SCAN's 2p shifts of Al, Si, P and S were on average 6 to 7% larger than all-electron PySCF's, by up to 0.6 eV, and some metals' were off by as large a share or more. A small shift whose initial- and final-state parts nearly cancel can be off by a larger one. A member with unlike atoms of an element gives the sort that its note names. Unless the quantity names an element, that atom can be of another element from one member to the next, as the one that binds comes first. Outside metals each face has its own zero, its vacuum level, so a change of binding energy between faces includes that of their potentials, and spectra wouldn't show it as it stands. Members can differ in their site and coverage, and their own records have the known errors."], "members": [{"member": "bare β-Si₃N₄(0001)", "note": "1s of C in InMe3, bonded to 3 H, and to Si of the surface; counted from free InMe3's C bonded to 3 H and In; its own record has a doubt; its sort is unchecked against measurements", "r²SCAN": 0.35, "HSE06": 0.32, "PBEsol": 0.27}, {"member": "β-Si₃N₄(0001) with 6.0 NH₂ and 6.0 NH per nm²", "note": "1s of C in InMe3, bonded to 3 H and In; counted from free InMe3's C bonded to 3 H and In; its sort is unchecked against measurements", "r²SCAN": -2.18, "HSE06": -2.19, "PBEsol": -2.2}, {"member": "β-Si₃N₄(0001) with 6.0 OH and 6.0 NH per nm²", "note": "1s of C in InMe3, bonded to 3 H and In; counted from free InMe3's C bonded to 3 H and In; its sort is unchecked against measurements", "r²SCAN": -0.6, "HSE06": -0.6, "PBEsol": -0.63}], "agreement": {"margin": 0.1, "all methods": {"on_each_member's_sign": {"agree": 3, "disagree": 0}, "on_each_pair's_order": {"agree": 3, "disagree": 0}}, "HSE06 against r²SCAN": {"on_each_member's_sign": {"agree": 3, "disagree": 0}, "on_each_pair's_order": {"agree": 3, "disagree": 0}, "mean_difference": -0.0133, "mean_absolute_difference_as_percent_of_the_mean_size": 1.3, "mean_absolute_difference_in_changes_between_members_as_percent_of_their_mean_size": 1.2}, "PBEsol against r²SCAN": {"on_each_member's_sign": {"agree": 3, "disagree": 0}, "on_each_pair's_order": {"agree": 3, "disagree": 0}, "mean_difference": -0.0433, "mean_absolute_difference_as_percent_of_the_mean_size": 4.2, "mean_absolute_difference_in_changes_between_members_as_percent_of_their_mean_size": 2.4}}}, {"quantity": "shift from the substrate's own line, of a surface atom that the species has changed, in eV", "methods_and_checks": ["Plane-wave PAW DFT in VASP 6.6.1, as the difference of total energies with and without a core hole, corrected on a surface for the hole's periodic images. Each functional takes the same structure, which r²SCAN+rVV10 in our DFT code relaxed, mostly from a learned potential's proposal. Each element's binding energies are tied to one measured line, so the functionals' agreement on their size shows little, and it's their changes between members that test them. The runs have a frozen core, and on our test molecules r²SCAN's 2p shifts of Al, Si, P and S were on average 6 to 7% larger than all-electron PySCF's, by up to 0.6 eV, and some metals' were off by as large a share or more. A small shift whose initial- and final-state parts nearly cancel can be off by a larger one. A member with unlike atoms of an element gives the sort that its note names. Unless the quantity names an element, that atom can be of another element from one member to the next, as the one that binds comes first. Outside metals each face has its own zero, its vacuum level, so a change of binding energy between faces includes that of their potentials, and spectra wouldn't show it as it stands. Members can differ in their site and coverage, and their own records have the known errors."], "members": [{"member": "bare β-Si₃N₄(0001)", "note": "2p3/2 of surface Si bonded to 3 N, and to C of the species; its own record has a doubt; its sort is unchecked against measurements", "r²SCAN": -0.75, "HSE06": -0.74, "PBEsol": -0.69}, {"member": "β-Si₃N₄(0001) with 6.0 NH₂ and 6.0 NH per nm²", "note": "1s of surface N bonded to 2 H and Si, and to In of the species; its sort is unchecked against measurements", "r²SCAN": 1.97, "HSE06": 1.98, "PBEsol": 1.82}], "agreement": {"margin": 0.1, "all methods": {"on_each_member's_sign": {"agree": 2, "disagree": 0}, "on_each_pair's_order": {"agree": 1, "disagree": 0}}, "HSE06 against r²SCAN": {"on_each_member's_sign": {"agree": 2, "disagree": 0}, "on_each_pair's_order": {"agree": 1, "disagree": 0}, "mean_difference": 0.01, "mean_absolute_difference_as_percent_of_the_mean_size": 0.7, "mean_absolute_difference_in_changes_between_members_as_percent_of_their_mean_size": 0.0}, "PBEsol against r²SCAN": {"on_each_member's_sign": {"agree": 2, "disagree": 0}, "on_each_pair's_order": {"agree": 1, "disagree": 0}, "mean_difference": -0.045, "mean_absolute_difference_as_percent_of_the_mean_size": 7.7, "mean_absolute_difference_in_changes_between_members_as_percent_of_their_mean_size": 7.7}}}]}